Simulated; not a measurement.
{"formula": "Ca5P3F", "space_group": "P6_3/mcm", "property": "Seebeck coefficient against doping and temperature", "of": {"carriers": "holes"}, "method": {"name": "Boltzmann equation at a constant relaxation time, on HSE06's bands with spin–orbit coupling, as our own script fitted them to its levels and r²SCAN's", "program": "The DFT code and BoltzTraP2 26.3.1", "known_error": "In our only tests with gaps over 1 eV in r²SCAN, on three oxides and TiCoSb, whose gaps reach 2.2 eV, it fell short of all 14 measured coefficients, typically by a third."}, "notes": ["BoltzTraP2 interpolated the bands from 68 k-points that symmetry leaves distinct, and misses further points near the edges by about 5 meV.", "Each mass is that of one parabolic band with as many holes and the same conductivity or Seebeck coefficient.", "The values without an axis are for grains of all orientations side by side.", "While one sign of carrier conducts, the coefficient depends on how the relaxation time changes with energy, and not on its length. The second set of values has scattering in proportion to the density of states, which in doped crystals missed measurements by more, nearly always falling short, and sometimes had the wrong sign.", "The highest power factor is sought among the dopings of 10¹⁷ to 10²¹ per cm³ that give the coefficient the carriers' own sign, and leave the Fermi level within 0.5 eV of the gap.", "Doping only moves the Fermi level in the static crystal's bands, which is crude at 10²¹ per cm³. Phonon drag and polarons are left out, and whether the crystal can be so doped or so heated isn't calculated."], "caution": "Some of these results are doubtful; see the notes after them.", "values": {"net_doping_per_cm3": [1e+18, 1e+19, 1e+20, 1e+21], "seebeck_coefficient_microvolt_per_K": {"300 K": [309, 134, 37, null], "600 K": [402, 213, 73, null], "900 K": [459, 266, 107, null]}, "seebeck_coefficient_with_scattering_by_density_of_states_microvolt_per_K": {"300 K": [256, 92, 13, null], "600 K": [345, 159, 30, null], "900 K": [397, 205, 51, null]}, "seebeck_coefficient_by_axis_microvolt_per_K": {"a": {"300 K": [309, 134, 37, null], "600 K": [402, 212, 73, null], "900 K": [458, 265, 106, null]}, "c": {"300 K": [309, 134, 37, null], "600 K": [402, 213, 73, null], "900 K": [459, 266, 107, null]}}, "conductivity_over_relaxation_time_1e18_per_ohm_m_s": {"300 K": [0.13, 1.2, 9.5, null], "600 K": [0.12, 1.1, 9.2, null], "900 K": [0.11, 1.0, 8.7, null]}, "conductivity_over_relaxation_time_by_axis_1e18_per_ohm_m_s": {"a": {"300 K": [0.081, 0.77, 6.0, null], "600 K": [0.074, 0.72, 5.8, null], "900 K": [0.068, 0.66, 5.6, null]}, "c": {"300 K": [0.22, 2.1, 16, null], "600 K": [0.2, 1.9, 16, null], "900 K": [0.18, 1.8, 15, null]}}, "undoped_seebeck_coefficient_microvolt_per_K": {"900 K": 538}, "undoped_seebeck_coefficient_with_scattering_by_density_of_states_microvolt_per_K": {"900 K": 734}, "undoped_seebeck_coefficient_by_axis_microvolt_per_K": {"a": {"900 K": 542}, "c": {"900 K": 535}}, "undoped_conductivity_over_relaxation_time_1e18_per_ohm_m_s": {"900 K": 0.0021}, "undoped_conductivity_over_relaxation_time_by_axis_1e18_per_ohm_m_s": {"a": {"900 K": 0.0013}, "c": {"900 K": 0.0035}}, "undoped_carriers_of_each_sign_per_cm3": {"900 K": 1.7e+16}, "fermi_level_below_the_valence_band_top_eV": {"300 K": [-0.02, 0.06, 0.28, null], "600 K": [-0.11, 0.02, 0.27, null], "900 K": [-0.22, -0.03, 0.25, null]}, "conductivity_mass_in_electron_masses": {"300 K": [0.22, 0.23, 0.3, null], "600 K": [0.24, 0.25, 0.31, null], "900 K": [0.27, 0.27, 0.32, null]}, "seebeck_mass_in_electron_masses": {"300 K": [0.24, 0.24, 0.27, null], "600 K": [0.25, 0.25, 0.27, null], "900 K": [0.26, 0.26, 0.28, null]}, "highest_power_factor_over_relaxation_time_1e10_W_per_m_K2_s": {"300 K": 2.2, "600 K": 5.8, "900 K": 10}, "doping_at_that_power_factor_per_cm3": {"300 K": 1e+19, "600 K": 3e+19, "900 K": 6e+19}, "seebeck_coefficient_at_that_power_factor_microvolt_per_K": {"300 K": 136, "600 K": 137, "900 K": 140}, "gap_of_these_bands_eV": 1.33}, "structure": {"cell": {"a": 8.237, "c": 6.509}, "sites": [["Ca", "4d", "1/3", "2/3", 0], ["Ca", "6g", 0.2468, 0, 0.25], ["P", "6g", 0.6086, 0, 0.25], ["F", "2b", 0, 0, 0]], "relaxed_in": "r²SCAN", "starting_structure": "a calculated one from the Open Quantum Materials Database"}, "ground_state": {"method": "r²SCAN", "program": "dft", "energy_above_hull_meV_per_atom": 0, "magnetic_order": "none"}, "notes_on_the_results": {"notes": ["The bands are r²SCAN's, corrected by a fit to HSE06's own levels at 58 k-points. Near the edges the fit misses a point that is left out of it by about 28 meV, on average.", "The bands have a gap of 1.33 eV, against a gap of 1.02 eV in r²SCAN with spin–orbit coupling.", "Within 0.3 eV of their top, the valence bands have maxima at Γ (one valley). Near the conduction band's bottom the fit misses one of HSE06's own levels by 52 meV.", "The undoped values hang on the gap, and the coefficient above all on the assumption that electrons and holes have the same relaxation time. At 900 K they hold only for a perfect crystal, since a real one's defects can outnumber so few carriers. At 300 and 600 K the gap is too wide for the sums to give them.", "A null Seebeck coefficient at one doping is where the Fermi level would lie over 0.5 eV beyond the gap, which wasn't calculated.", "The remaining notes are on the crystal's structure and ground state.", "At its size, the gap in r²SCAN is typically 20 to 40% too narrow, by our tests, and can be under half the real one."]}, "run_times": {"this_property": ["r²SCAN+SOC single point with band energies, 5 runs (18 atoms, 36 k-points): from 14 s (bands at 4 k-points) to 44 s (bands at 54 k-points) on 16 vCPUs (AMD EPYC), summing to 1.9 min.", "Gaussian-process model of a hybrid's correction to the bands, 5 runs: 1 to 2 s each on 4 vCPUs (AMD EPYC), summing to 8 s.", "HSE06+SOC single point with band energies, 4 runs (18 atoms, 12 k-points, light settings): from 1.9 min (bands at 12 k-points) to 2.7 min (bands at 18 k-points) on 32 vCPUs (AMD EPYC), summing to 8.8 min.", "BoltzTraP2, band interpolation and Boltzmann transport (18 atoms, 9 bands, 68 irreducible k-points): 4 s on 4 vCPUs (AMD EPYC).", "BoltzTraP2, band interpolation and search for valleys (18 atoms, 9 bands, 68 irreducible k-points): 2 s on 4 vCPUs (AMD EPYC).", "Together these used 5.2 vCPU-hours."]}}